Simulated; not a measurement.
{"material": "amorphous SiO₂/largely crystalline HfO₂ with an oxide layer of 75% B and 25% Tm", "family": "dipole layers between amorphous silica and largely crystalline hafnia", "design": {"dopant": "Tm", "codopant": "B", "share": 75}, "added_cations_1e14_per_cm2": {"B": 5.44, "Tm": 1.81}, "method": "Learned potentials made this structure. NEP89 quenched the two films, and PET-MAD relaxed them, and then, with every mass set to 25 u, melted the middle of the stack at 5000 K, held it at 3200 K for 4.5 ps, cooled it to 1400 K in 9 ps and then to 100 K, and relaxed it. r²SCAN in our DFT code at 500 eV (PAW, Γ point, dipole correction) then relaxed it for up to 12 steps, towards 0.12 eV/Å. Atoms tagged 0 stayed where the potentials put them, and those tagged 2 moved as one body. The undoped stacks' and crystalline oxides' values were calculated beforehand in our DFT code, with the same PAW files. A threshold shift is the vacuum step of a blank, which is the same stack with a layer of HfO₂, less this stack's. The learned potential is poor for open 4f shells, so it melted Lu in place of Tm, and only the DFT relaxation tells the two apart. There Tm is trivalent, with its 4f electrons held in the core, so their levels are left out of the gap.", "check_against_measurements": "This method missed its check: for six elements, differences between mean shifts were 0.32 V off, where 0.25 was allowed and predicting no change gives 0.44. That supports a large change's direction, and not its size. The other quantities are unchecked. No measured shift was compared for B. No measured shift was compared for Tm.", "limits": "There is no silicon channel, gate metal or fixed charge, and the layer was put at the interface by hand. The potentials have no explicit long-range electrostatics. PET-MAD's energies favour large dipoles more than r²SCAN's do, so it probably exaggerates differences between layers. The slab's free faces can set its gap. The melt's height is fixed by an assumed volume for each oxide, which the added thickness mostly repeats.", "note": "This is one small glass. Its step scatters from glass to glass by 0.6 to 1.2 V, depending on the layer, so only the mean of many is a prediction. A state's shares are as our DFT code divides it among the atoms, and another division would give other shares.", "caution": "Some of these results are doubtful; see the notes after them.", "zero_of_the_shifts": "The blank only adds HfO₂ to HfO₂, which should shift nothing, yet its vacuum step lies 0.26 ± 0.05 V from that of the stack with no layer, for an unknown cause. So the zero of these shifts is unsure by about that much, and those from the blank were mostly more negative than the measured ones. This layer's mean shift is negative from the blank and positive from the stack with no layer, so the calculation doesn't show which way it moves a threshold.", "threshold_shift_of_all_cells_V": {"mean": -0.228, "standard_error": 0.086, "cells": 127, "mean_from_the_stack_with_no_layer": 0.036}, "r2SCAN": {"vacuum_step_hafnia_less_silica_eV": -0.829, "slab_gap_eV": 4.133, "highest_filled_state_shares": {"O": 0.95, "Si": 0.0, "Hf": 0.04, "B": 0.01, "Tm": 0.0}, "lowest_empty_state_shares": {"O": 0.44, "Si": 0.0, "Hf": 0.49, "B": 0.0, "Tm": 0.06}, "threshold_shift_V": 0.061, "largest_force_left_eV_per_angstrom": 0.093, "dopants": {"B": {"effective_coordination_number": 2.9, "oxygen_bond_angstrom": 1.369, "share_of_its_oxygens_on_Si": 0.2, "share_of_its_oxygens_on_Hf": 0.6}, "Tm": {"effective_coordination_number": 5.23, "oxygen_bond_angstrom": 2.265, "share_of_its_oxygens_on_Si": 0.08, "share_of_its_oxygens_on_Hf": 0.83}}, "Si_O_Si_bridges": 46, "oxygens_on_one_Si": 4, "O_O_bonds": 0}, "structure_from_the_learned_potentials": {"cell_angstrom": [10.5, 10.5, 29.0], "elements": "O Si Si O O Si Si O O Si O O O O O O Si Si O O O O O Si O O O O O Si O O Si Si Si O O O O O Si O Si O O Si O Si O O O O O O Si Si Si O Si O Si O O O O O Si Si Si O O O O O Hf O O O O O Hf O Hf O Hf O O O O Hf O O O O O Hf O Hf Hf O Hf O O Hf Hf O O O O Hf O O Hf O O Hf Hf O Hf Hf O Hf Hf O O O Hf O O O O Hf O Hf O O Hf Hf O O O O O O O O O O O B O B O B O Tm B Tm O O O O B B", "tags": "10001001011011011111001100001111101001110010110010011001110010110010011122221221212122121122222112222121121211221221121211111121211221122211111111111111111111111111", "positions_angstrom": [[1.827, 4.922, 10.171], [0.858, 0.258, 6.665], [0.683, 7.931, 6.317], [0.767, 7.976, 7.947], [9.181, 2.931, 10.536], [5.648, 7.048, 6.571], [1.409, 3.101, 6.73], [4.385, 6.465, 13.036], [6.904, 7.275, 5.519], [2.841, 1.762, 11.967], [0.153, 9.385, 12.187], [8.52, 2.298, 8.192], [4.364, 2.07, 11.515], [5.942, 0.182, 12.177], [2.857, 6.079, 8.037], [2.494, 0.21, 12.288], [2.869, 6.819, 13.562], [5.88, 1.733, 11.838], [9.261, 7.237, 11.366], [1.943, 9.001, 10.265], [10.346, 3.455, 6.472], [1.143, 9.414, 5.783], [2.599, 2.821, 13.15], [9.46, 8.836, 11.222], [4.306, 6.373, 5.915], [8.108, 4.556, 6.971], [7.948, 8.412, 7.604], [8.141, 2.042, 5.719], [8.0, 9.397, 11.594], [7.852, 2.739, 9.61], [8.492, 4.879, 11.992], [2.035, 5.465, 13.314], [5.104, 6.851, 11.634], [8.178, 8.204, 5.983], [6.433, 9.488, 11.216], [1.36, 10.481, 8.188], [1.685, 6.778, 5.789], [1.967, 2.188, 10.682], [6.362, 9.557, 9.592], [2.37, 8.058, 12.642], [8.206, 0.493, 6.273], [6.148, 6.028, 7.72], [9.304, 3.502, 12.047], [6.993, 0.261, 7.368], [2.641, 7.3, 15.089], [1.76, 9.311, 11.864], [1.627, 2.932, 8.317], [8.802, 3.104, 6.796], [9.919, 9.3, 9.731], [5.395, 8.51, 7.301], [6.852, 3.969, 9.222], [8.59, 10.083, 15.602], [4.154, 6.439, 10.38], [9.749, 0.4, 6.787], [2.838, 5.842, 6.443], [2.269, 3.398, 9.683], [8.165, 6.111, 10.999], [6.604, 6.327, 11.362], [6.639, 9.308, 8.036], [1.596, 1.596, 6.097], [1.505, 3.97, 13.529], [2.412, 4.269, 6.157], [5.307, 8.435, 11.642], [6.866, 1.881, 10.569], [9.667, 7.594, 5.793], [8.064, 9.692, 5.278], [3.243, 5.482, 9.489], [0.899, 9.18, 9.038], [7.376, 5.182, 8.288], [8.315, 5.969, 9.368], [0.302, 3.729, 12.488], [3.809, 3.929, 9.356], [4.601, 6.53, 21.911], [4.271, 8.28, 23.722], [3.122, 10.03, 23.296], [7.08, 4.78, 23.675], [8.443, 5.263, 19.29], [9.524, 8.283, 23.719], [7.123, 10.034, 21.716], [3.02, 1.362, 19.578], [0.459, 1.28, 22.189], [3.088, 1.471, 15.42], [5.716, 4.779, 22.197], [1.212, 0.663, 17.696], [3.126, 3.03, 23.293], [1.828, 4.786, 23.672], [9.792, 1.591, 16.127], [7.128, 6.524, 21.714], [7.54, 1.686, 15.107], [7.794, 9.711, 19.633], [4.599, 3.03, 21.903], [4.597, 10.033, 21.911], [9.85, 6.534, 21.906], [1.826, 1.28, 23.662], [9.523, 4.786, 23.722], [1.683, 10.232, 19.469], [0.709, 8.424, 16.044], [8.379, 6.53, 23.299], [5.714, 1.282, 22.2], [9.521, 1.276, 23.717], [8.377, 3.031, 23.304], [3.39, 9.257, 19.054], [1.873, 3.034, 21.709], [9.722, 1.364, 18.35], [4.57, 4.422, 18.178], [7.129, 3.031, 21.718], [5.754, 1.33, 20.182], [9.849, 3.034, 21.914], [0.499, 1.416, 20.042], [1.466, 2.332, 16.418], [9.843, 10.03, 21.901], [7.082, 8.28, 23.668], [9.139, 4.588, 17.453], [1.873, 10.027, 21.709], [1.878, 6.53, 21.709], [6.994, 2.778, 19.558], [6.855, 6.632, 19.0], [4.268, 1.285, 23.721], [1.856, 3.276, 19.522], [3.125, 6.529, 23.297], [5.484, 2.455, 17.979], [4.68, 0.383, 18.727], [10.069, 6.632, 19.608], [0.305, 3.272, 17.953], [0.532, 4.834, 20.106], [4.501, 0.203, 16.659], [0.464, 4.784, 22.195], [3.164, 4.833, 19.589], [1.83, 8.282, 23.666], [5.055, 4.28, 16.007], [8.481, 7.831, 19.964], [8.377, 10.03, 23.298], [7.079, 1.284, 23.677], [9.213, 8.358, 16.493], [5.707, 8.032, 20.113], [4.27, 4.776, 23.716], [0.463, 8.284, 22.191], [5.711, 8.282, 22.197], [10.107, 6.45, 17.655], [6.44, 10.108, 18.348], [5.876, 4.53, 19.869], [8.36, 1.193, 19.874], [8.674, 2.463, 13.145], [2.674, 9.612, 15.506], [6.284, 2.469, 13.285], [0.814, 8.283, 19.991], [6.841, 5.038, 17.315], [4.809, 6.418, 18.24], [8.63, 7.188, 14.991], [8.738, 0.897, 15.609], [6.782, 5.63, 14.979], [8.15, 5.941, 15.118], [9.375, 9.87, 18.285], [3.366, 0.18, 15.871], [1.107, 3.684, 15.052], [5.299, 2.13, 15.866], [6.233, 5.029, 16.058], [3.658, 7.158, 19.817], [2.843, 3.268, 17.596], [7.613, 7.716, 17.571], [8.25, 2.793, 17.961], [8.931, 4.886, 15.532], [1.956, 8.418, 15.581], [7.547, 2.23, 13.833]]}, "structure_after_r2SCAN": {"cell_angstrom": [10.5, 10.5, 29.0], "elements": "O Si Si O O Si Si O O Si O O O O O O Si Si O O O O O Si O O O O O Si O O Si Si Si O O O O O Si O Si O O Si O Si O O O O O O Si Si Si O Si O Si O O O O O Si Si Si O O O O O Hf O O O O O Hf O Hf O Hf O O O O Hf O O O O O Hf O Hf Hf O Hf O O Hf Hf O O O O Hf O O Hf O O Hf Hf O Hf Hf O Hf Hf O O O Hf O O O O Hf O Hf O O Hf Hf O O O O O O O O O O O B O B O B O Tm B Tm O O O O B B", "tags": "10001001011011011111001100001111101001110010110010011001110010110010011122221221212122121122222112222121121211221221121211111121211221122211111111111111111111111111", "positions_angstrom": [[1.913, 4.881, 10.185], [0.858, 0.258, 6.665], [0.683, 7.931, 6.317], [0.767, 7.976, 7.947], [9.268, 2.992, 10.453], [5.648, 7.048, 6.571], [1.409, 3.101, 6.73], [4.491, 6.32, 12.942], [6.904, 7.275, 5.519], [2.948, 1.712, 11.932], [0.253, 9.305, 12.206], [8.52, 2.298, 8.192], [4.485, 2.052, 11.539], [5.998, 0.13, 12.168], [2.857, 6.079, 8.037], [2.59, 0.159, 12.244], [3.01, 6.736, 13.496], [5.99, 1.684, 11.851], [9.32, 7.21, 11.334], [1.973, 8.96, 10.239], [10.346, 3.455, 6.472], [1.143, 9.414, 5.783], [2.678, 2.792, 13.079], [9.533, 8.807, 11.248], [4.306, 6.373, 5.915], [8.108, 4.556, 6.971], [7.948, 8.412, 7.604], [8.141, 2.042, 5.719], [8.081, 9.385, 11.631], [7.894, 2.766, 9.607], [8.588, 4.853, 11.988], [2.102, 5.435, 13.279], [5.202, 6.775, 11.569], [8.178, 8.204, 5.983], [6.52, 9.437, 11.228], [1.36, 10.481, 8.188], [1.685, 6.778, 5.789], [2.11, 2.121, 10.62], [6.42, 9.526, 9.606], [2.509, 8.004, 12.607], [8.206, 0.493, 6.273], [6.148, 6.028, 7.72], [9.426, 3.489, 11.983], [6.993, 0.261, 7.368], [2.923, 7.184, 15.04], [1.854, 9.249, 11.847], [1.627, 2.932, 8.317], [8.802, 3.104, 6.796], [9.944, 9.316, 9.758], [5.395, 8.51, 7.301], [6.852, 3.969, 9.222], [8.897, 9.87, 15.401], [4.229, 6.436, 10.31], [9.749, 0.4, 6.787], [2.838, 5.842, 6.443], [2.344, 3.369, 9.654], [8.253, 6.064, 10.967], [6.678, 6.225, 11.273], [6.639, 9.308, 8.036], [1.596, 1.596, 6.097], [1.599, 3.934, 13.504], [2.412, 4.269, 6.157], [5.438, 8.35, 11.664], [6.977, 1.87, 10.596], [9.667, 7.594, 5.793], [8.064, 9.692, 5.278], [3.294, 5.462, 9.463], [0.899, 9.18, 9.038], [7.376, 5.182, 8.288], [8.386, 5.928, 9.333], [0.413, 3.714, 12.44], [3.866, 3.916, 9.281], [5.017, 6.266, 21.705], [4.687, 8.015, 23.516], [3.538, 9.765, 23.09], [7.496, 4.516, 23.47], [8.871, 5.007, 19.074], [9.94, 8.018, 23.513], [7.538, 9.769, 21.51], [3.418, 1.101, 19.38], [0.874, 1.016, 21.983], [3.45, 1.329, 15.15], [6.131, 4.515, 21.991], [1.604, 0.464, 17.492], [3.541, 2.765, 23.087], [2.243, 4.521, 23.466], [10.141, 1.361, 15.921], [7.544, 6.26, 21.508], [7.854, 1.478, 14.982], [8.153, 9.439, 19.421], [5.014, 2.766, 21.697], [5.013, 9.768, 21.705], [10.266, 6.269, 21.7], [2.242, 1.016, 23.456], [9.939, 4.521, 23.516], [2.092, 9.98, 19.262], [1.035, 8.327, 16.007], [8.794, 6.266, 23.093], [6.129, 1.018, 21.995], [9.937, 1.011, 23.511], [8.793, 2.767, 23.098], [3.801, 9.021, 18.834], [2.289, 2.77, 21.504], [10.099, 1.12, 18.17], [4.957, 4.175, 18.033], [7.544, 2.766, 21.512], [6.154, 1.058, 19.975], [10.265, 2.77, 21.708], [0.895, 1.154, 19.842], [1.824, 2.12, 16.234], [10.259, 9.766, 21.695], [7.498, 8.015, 23.462], [9.518, 4.35, 17.206], [2.289, 9.763, 21.503], [2.293, 6.265, 21.503], [7.393, 2.51, 19.362], [7.255, 6.354, 18.872], [4.683, 1.02, 23.516], [2.242, 3.009, 19.33], [3.541, 6.265, 23.091], [5.88, 2.238, 17.795], [5.079, 0.141, 18.507], [10.478, 6.367, 19.395], [0.681, 3.023, 17.774], [0.946, 4.58, 19.901], [4.809, 0.038, 16.445], [0.88, 4.52, 21.989], [3.57, 4.55, 19.44], [2.246, 8.018, 23.46], [5.392, 4.127, 15.855], [8.912, 7.588, 19.784], [8.792, 9.765, 23.092], [7.495, 1.02, 23.471], [9.532, 8.164, 16.344], [6.122, 7.814, 19.912], [4.686, 4.511, 23.51], [0.878, 8.019, 21.985], [6.127, 8.017, 21.991], [10.483, 6.197, 17.431], [6.833, 9.887, 18.103], [6.306, 4.29, 19.688], [8.747, 0.92, 19.677], [8.844, 2.348, 12.992], [2.937, 9.514, 15.293], [6.474, 2.354, 13.309], [1.268, 8.004, 19.762], [7.221, 4.807, 17.137], [5.199, 6.163, 18.101], [8.996, 7.017, 14.798], [9.069, 0.679, 15.436], [7.059, 5.569, 14.856], [8.448, 5.798, 14.935], [9.734, 9.626, 18.066], [3.693, 0.043, 15.641], [1.288, 3.601, 15.035], [5.607, 1.979, 15.671], [6.563, 4.883, 15.911], [4.014, 6.921, 19.639], [3.236, 3.007, 17.397], [7.977, 7.471, 17.436], [8.645, 2.561, 17.78], [9.186, 4.694, 15.296], [2.254, 8.323, 15.49], [7.784, 2.08, 13.753]]}, "notes_on_the_results": {"known_limit": "Where our DFT code holds a lanthanide's 4f shell in the core, it uses pslibrary's PAW files with an added f projector. That projector was set by agreement with VASP, so a repeat in VASP isn't wholly independent. "}, "run_times": ["melt and quench of 2 cells with the learned potential PET-MAD, 64 runs (164 atoms): 2,099 to 4,952 s each on 4 vCPUs (AMD EPYC, Intel Xeon).", "r²SCAN relaxation in our DFT code, 128 runs (164 atoms): 104 to 811 s each on 16 vCPUs (AMD EPYC, Intel Xeon).", "HSE06 single point in our DFT code, 4 runs (164 atoms): 453 to 1,046 s each on 16 vCPUs (AMD EPYC, Intel Xeon)."]}